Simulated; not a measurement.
{"formula": "Ca3BN2I3", "space_group": "R32", "property": "orbital make-up of the electronic states", "method": {"name": "r²SCAN+rVV10, with Löwdin's projections of the states", "program": "our DFT code", "known_error": "In our tests on 61 crystals, our DFT code and VASP agreed within 0.05 eV on a centre and 1 point on a share nine times in ten, but another choice of orbitals often changes a share by 10 to 60% of itself, and typically moves a centre by 0.1 eV, or by 0.3 for an early metal's d and 0.7 for a metal's p."}, "notes": ["Our DFT code projects the states on free atoms' orbitals, made orthogonal by Löwdin's method, and our own script averages over energy, so counts and shares are approximate.", "A shell's centre is the mean energy of the middle 80% of its filled states, over all its element's atoms, and its marks are the means around their 10% and 90% points. Its count includes its share of the bonds, so a formally empty shell has one too.", "What a shell has below the lowest energy that is counted, as in the 2s bands of N, O and F, is left out, so its count can be short.", "Energies are from the valence-band top, and states are counted down to −12 eV. A shell may have gaps between its marks, so its centre is a mean and needn't be a level. Weight in a distant band can pull a mark far out, and the centre too.", "The shares of the highest filled and the lowest empty state are means over any states that are degenerate with them. Those within 0.3 eV can differ, since a flatter band nearby can outweigh that state.", "The rest of the states lies in shells that aren't named, such as most elements' outer s, or in no orbital, as between the atoms. At the lowest empty state it is so large that the named shells are a poor description. Most metals' empty p shells aren't projected on, so their neighbours' counts and shares take in part of that weight.", "The empty d shell of Ca is projected on for the shares, and not for the counts.", "The d shell of Ca is wide enough to take in part of the neighbours' states, so its weight in the filled states can be too high.", "These states are calculated without spin–orbit coupling, which would split I 5p.", "The remaining notes are on the crystal's structure and ground state.", "The gap in r²SCAN+rVV10 is typically 20 to 30% too narrow, by our tests."], "structure": {"cell": {"a": 16.615, "c": 12.334}, "sites": [["Ca", "9d", 0.5141, 0, 0], ["Ca", "9d", 0.7227, 0, 0], ["Ca", "18f", 0.0646, 0.9117, 0.6777], ["B", "3b", 0, 0, 0.5], ["B", "9e", 0.7644, 0, 0.5], ["N", "6c", 0, 0, 0.391], ["N", "18f", 0.0015, 0.7639, 0.3919], ["I", "9e", 0.2291, 0, 0.5], ["I", "9e", 0.4999, 0, 0.5], ["I", "18f", 0.084, 0.1791, 0.1477]], "relaxed_in": "r²SCAN+rVV10", "starting_structure": "a calculated one from the Materials Project"}, "values": {"filled_shells": {"B 2p": {"electrons_per_atom": 1.5, "centre_eV": -2.63, "lower_mark_eV": -3.2, "upper_mark_eV": -1.8}, "N 2p": {"electrons_per_atom": 4.5, "centre_eV": -1.75, "lower_mark_eV": -3.6, "upper_mark_eV": -0.1}, "I 5p": {"electrons_per_atom": 5.7, "centre_eV": -1.61, "lower_mark_eV": -2.7, "upper_mark_eV": -0.8}}, "shares_within_0.3_eV_of_the_valence_band_top_percent": {"N 2p": 77, "I 5p": 10, "Ca 3d": 10, "the rest": 3}, "shares_within_0.3_eV_of_the_conduction_band_bottom_percent": {"Ca 3d": 67, "B 2p": 4, "N 2p": 4, "I 5p": 3, "the rest": 23}, "shares_of_the_highest_filled_state_percent": {"N 2p": 78, "I 5p": 11, "Ca 3d": 9, "the rest": 2}, "shares_of_the_lowest_empty_state_percent": {"Ca 3d": 14, "I 5p": 4, "N 2p": 1, "the rest": 80}}, "ground_state": {"method": "r²SCAN+rVV10", "program": "our DFT code", "energy_above_hull_meV_per_atom": 0, "magnetic_order": "none"}, "run_times": {"this_property": ["Our DFT code, r²SCAN+rVV10 single point with density of states, 2 runs (36 atoms, 3×3×3 k-mesh, 6×6×6 k-mesh for the density of states): 3.2 to 3.5 min each on 16 vCPUs (AMD EPYC).", "Of these, the runs added for the analysis of the shells (methods run: r²SCAN+rVV10) used 56 vCPU-minutes.", "Of these, the runs added for the analysis of the band edges (methods run: r²SCAN+rVV10) used 51 vCPU-minutes.", "A calculation may also rest on runs that weren't added for it."]}}